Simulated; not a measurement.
{"formula": "C19H14Cl2O2", "space_group": "P-1", "property": "spin–orbit splittings at the band edges", "method": {"name": "r²SCAN with spin–orbit coupling", "program": "dft", "known_error": "In our tests on 11 semiconductors with no atom heavier than tellurium, r²SCAN's split-off energies were typically 5% under the measured ones (in Carrier and Wei, arXiv:cond-mat/0403409), while its gaps are usually too narrow, and its spin splittings have had only one test against measurement (Sakano et al., arXiv:1205.3005)."}, "notes": ["The bands, and so the gap, were made self-consistent with spin–orbit coupling, with no atom moved.", "The crystal has an inversion, which with time reversal keeps every level twofold, so no band's spins are split.", "Coordinates of k are in the reciprocal axes of the conventional cell.", "The remaining notes are on the crystal's structure and ground state.", "In a crystal of molecules, the gap in r²SCAN+rVV10 was typically 35 to 45% narrower than by G₀W₀ in our tests."], "structure": {"cell": {"a": 8.306, "b": 9.639, "c": 11.099, "alpha": 86.39, "beta": 71.69, "gamma": 65.38}, "sites": [["C", "2i", 0.0042, 0.1378, 0.1086], ["C", "2i", 0.079, 0.0078, 0.1701], ["C", "2i", 0.1057, 0.1536, 0.9865], ["C", "2i", 0.1322, 0.6001, 0.018], ["C", "2i", 0.1607, 0.478, 0.1029], ["C", "2i", 0.1554, 0.1334, 0.5391], ["C", "2i", 0.1787, 0.3755, 0.1724], ["C", "2i", 0.2102, 0.1585, 0.6385], ["C", "2i", 0.2194, 0.9875, 0.4841], ["C", "2i", 0.2532, 0.8946, 0.1076], ["C", "2i", 0.2834, 0.0395, 0.9234], ["C", "2i", 0.3178, 0.5178, 0.6848], ["C", "2i", 0.3301, 0.0365, 0.6863], ["C", "2i", 0.3394, 0.8641, 0.5306], ["C", "2i", 0.3554, 0.9095, 0.9855], ["C", "2i", 0.3935, 0.8882, 0.6314], ["C", "2i", 0.3936, 0.0622, 0.7929], ["C", "2i", 0.4179, 0.3793, 0.3708], ["C", "2i", 0.4394, 0.5624, 0.6576], ["H", "2i", 0.0005, 0.9952, 0.2651], ["H", "2i", 0.1325, 0.7747, 0.842], ["H", "2i", 0.1327, 0.5594, 0.928], ["H", "2i", 0.1558, 0.2731, 0.6818], ["H", "2i", 0.1768, 0.9685, 0.4062], ["H", "2i", 0.1947, 0.2854, 0.2347], ["H", "2i", 0.2436, 0.6397, -0.0028], ["H", "2i", 0.207, 0.4818, 0.7116], ["H", "2i", 0.3102, 0.4474, 0.3284], ["H", "2i", 0.3513, 0.3858, 0.4739], ["H", "2i", 0.3876, 0.7506, 0.4871], ["H", "2i", 0.3837, 0.1788, 0.7923], ["H", "2i", 0.4594, 0.0153, 0.2254], ["H", "2i", 0.4924, 0.8201, 0.9392], ["O", "2i", 0.0451, 0.2782, 0.9202], ["O", "2i", 0.4896, 0.2264, 0.3169], ["Cl", "2i", 0.0009, 0.2889, 0.4839], ["Cl", "2i", 0.3472, 0.7305, 0.1841]], "relaxed_in": "r²SCAN+rVV10", "starting_structure": "a measured one from the Crystallography Open Database"}, "values": {"r²SCAN_gap_without_the_coupling_eV": 3.66, "r²SCAN_gap_with_the_coupling_eV": 3.66, "valence_top_at": "Γ", "conduction_bottom_at": "zone-boundary point k = (0, 0.5, 0)", "valence_spin_splitting_meV": 0, "valence_spin_splitting_coefficient_α_eV_Å": 0, "conduction_spin_splitting_meV": 0, "conduction_spin_splitting_coefficient_α_eV_Å": 0}, "ground_state": {"method": "r²SCAN+rVV10", "program": "dft", "energy_above_hull_meV_per_atom": 346, "magnetic_order": "none"}, "notes_on_the_results": {"notes": ["Without the coupling, neither edge is a threefold level that lies clear of the other bands, so no split-off energy is given."]}, "run_times": {"this_property": ["r²SCAN single point, 2 runs (74 atoms): 6 s (18 k-points) and 47 s (60 k-points) on 16 vCPUs.", "r²SCAN single point with band energies, 2 runs (74 atoms, 18 k-points): 27 s (bands at 14 k-points) and 72 s (bands at 68 k-points) on 16 vCPUs (Intel Xeon).", "r²SCAN+SOC single point with band energies (74 atoms, 18 k-points, with a search for the band edges over many further k-points): 64 s on 16 vCPUs (Intel Xeon).", "Together these used 58 vCPU-minutes."]}}